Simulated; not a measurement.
{"material": "amorphous BaO on GaN", "family": "amorphous insulators on GaN and silicon carbide", "design": {"channel": "GaN", "host": "Ba", "guest": null, "share": 0.5, "nitrogen": 0}, "what": "one periodic stack of amorphous BaO and GaN(0001), with two interfaces", "formula": "Ba47Ga120H18N120O56", "method": "Quenched from the melt with the learned potential PET-MAD, and partly relaxed in r²SCAN with the channel's inner planes held. The barriers use this stack's line-up, HSE06 edges for the channel, and dielectric-dependent PBE0 edges for the vibrating glass. The channel is two mirrored halves, whose backs are capped with hydrogen and face each other across a gap.", "check_against_measurements": {"summary": "Barriers for holes were compared with 18 photoemission values from three groups, mostly of simple oxides on GaN. A change of insulator within one group's values was 0.63 eV off, against 1.03 eV for predicting no change, but among the metal oxides alone it was hardly better than predicting no change. Barriers for electrons failed the same check (1.6 eV off, no better than no change), and oxynitrides, the interface's own dipole and the other properties are unchecked.", "properties": {"barrier for holes": {"bar": "missed, with an error in a change of 0.63 eV, where 0.5 was allowed and predicting no change gives 1.03", "least_change_taken_as_resolved": "0.65 eV"}}, "failed": {"barrier for electrons": "an error in a change of 1.63 eV, against a bar of 0.50 and 1.60 for predicting no change"}}, "known_limit": "Against 12 measured cases on GaN and SiC, ten of this method's conduction edges were within about 0.8 eV, as often high as low. MgO's was about 3 eV too low, and that of an oxide of Al and Ti 1.5 eV too high. So a change in the barrier for electrons between insulators was no better than predicting none.", "caveats": ["By our own rule, a cell is partly crystallised if its cations' strongest Bragg peak is over half a perfect crystal's. Glassy ones have 0.15 to 0.4 of it, and some lie between.", "The hybrid's gaps of these glasses can miss those of real films by about 2 eV either way. Silica's is 9.9 eV against a measured 8.9 (Afanas'ev and Stesmans, 2000), and MgO's barriers on GaN are 2.3 eV for holes and 0.1 for electrons, against a measured 1.2 and 2.8 (Supardan and colleagues, 2019)."], "quench_ps": 13.8, "partly_crystallised": false, "strongest_bragg_peak_of_the_cations": 0.276, "barriers_ev": {"electrons": 0.943, "holes": -0.401}, "r2scan_gap_at_one_k_point_ev": 1.201, "largest_force_left_ev_angstrom": 0.259, "structure_from_learned_potential": {"lattice_angstrom": [[9.567, 5.524, 0.0], [-9.567, 5.524, 0.0], [0.0, 0.0, 55.274]], "sites_fractional": [["Ga", 0.9934, 0.4961, 0.4987], ["Ga", 0.1611, 0.8268, 0.5112], ["Ga", 0.0081, 0.0024, 0.51], ["Ga", 0.1668, 0.3289, 0.5103], ["Ga", 0.3387, 0.6655, 0.5099], ["Ga", 0.3578, 0.1736, 0.508], ["Ga", 0.5041, 0.505, 0.5008], ["Ga", 0.6735, 0.8501, 0.5114], ["Ga", 0.4944, 0.995, 0.4994], ["Ga", 0.6604, 0.312, 0.5118], ["Ga", 0.8246, 0.6577, 0.511], ["Ga", 0.8295, 0.1832, 0.5068], ["N", 0.168, 0.664, 0.4968], ["N", 0.3251, 0.9931, 0.4961], ["N", 0.1806, 0.169, 0.4979], ["N", 0.3318, 0.4977, 0.4966], ["N", 0.5004, 0.8301, 0.496], ["N", 0.5118, 0.343, 0.4947], ["N", 0.6692, 0.6784, 0.4974], ["N", 0.8412, 0.0136, 0.4979], ["N", 0.6581, 0.1602, 0.4934], ["N", 0.8231, 0.4923, 0.4965], ["N", 0.9949, 0.8262, 0.498], ["N", 0.0051, 0.3338, 0.4947], ["Ga", 0.1698, 0.6697, 0.4606], ["Ga", 0.3292, 0.999, 0.46], ["Ga", 0.1682, 0.1668, 0.4619], ["Ga", 0.3305, 0.499, 0.4605], ["Ga", 0.5009, 0.8304, 0.4602], ["Ga", 0.5012, 0.3327, 0.4598], ["Ga", 0.67, 0.671, 0.4609], ["Ga", 0.8349, 0.0017, 0.4619], ["Ga", 0.6679, 0.1685, 0.4589], ["Ga", 0.8281, 0.4994, 0.4605], ["Ga", 0.9993, 0.8324, 0.4622], ["Ga", 0.0011, 0.3308, 0.4595], ["N", 0.0, 0.5, 0.449], ["N", 0.1667, 0.8333, 0.449], ["N", 0.0, 0.0, 0.449], ["N", 0.1667, 0.3333, 0.449], ["N", 0.3333, 0.6667, 0.449], ["N", 0.3333, 0.1667, 0.449], ["N", 0.5, 0.5, 0.449], ["N", 0.6667, 0.8333, 0.449], ["N", 0.5, 0.0, 0.449], ["N", 0.6667, 0.3333, 0.449], ["N", 0.8333, 0.6667, 0.449], ["N", 0.8333, 0.1667, 0.449], ["Ga", 0.0, 0.5, 0.4136], ["Ga", 0.1667, 0.8333, 0.4136], ["Ga", 0.0, 0.0, 0.4136], ["Ga", 0.1667, 0.3333, 0.4136], ["Ga", 0.3333, 0.6667, 0.4136], ["Ga", 0.3333, 0.1667, 0.4136], ["Ga", 0.5, 0.5, 0.4136], ["Ga", 0.6667, 0.8333, 0.4136], ["Ga", 0.5, 0.0, 0.4136], ["Ga", 0.6667, 0.3333, 0.4136], ["Ga", 0.8333, 0.6667, 0.4136], ["Ga", 0.8333, 0.1667, 0.4136], ["N", 0.1667, 0.6667, 0.4021], ["N", 0.3333, 1.0, 0.4021], ["N", 0.1667, 0.1667, 0.4021], ["N", 0.3333, 0.5, 0.4021], ["N", 0.5, 0.8333, 0.4021], ["N", 0.5, 0.3333, 0.4021], ["N", 0.6667, 0.6667, 0.4021], ["N", 0.8333, 1.0, 0.4021], ["N", 0.6667, 0.1667, 0.4021], ["N", 0.8333, 0.5, 0.4021], ["N", 0.0, 0.8333, 0.4021], ["N", 1.0, 0.3333, 0.4021], ["Ga", 0.1667, 0.6667, 0.3666], ["Ga", 0.3333, 1.0, 0.3666], ["Ga", 0.1667, 0.1667, 0.3666], ["Ga", 0.3333, 0.5, 0.3666], ["Ga", 0.5, 0.8333, 0.3666], ["Ga", 0.5, 0.3333, 0.3666], ["Ga", 0.6667, 0.6667, 0.3666], ["Ga", 0.8333, 1.0, 0.3666], ["Ga", 0.6667, 0.1667, 0.3666], ["Ga", 0.8333, 0.5, 0.3666], ["Ga", 0.0, 0.8333, 0.3666], ["Ga", 1.0, 0.3333, 0.3666], ["N", 0.0, 0.5, 0.3551], ["N", 0.1667, 0.8333, 0.3551], ["N", 0.0, 0.0, 0.3551], ["N", 0.1667, 0.3333, 0.3551], ["N", 0.3333, 0.6667, 0.3551], ["N", 0.3333, 0.1667, 0.3551], ["N", 0.5, 0.5, 0.3551], ["N", 0.6667, 0.8333, 0.3551], ["N", 0.5, 0.0, 0.3551], ["N", 0.6667, 0.3333, 0.3551], ["N", 0.8333, 0.6667, 0.3551], ["N", 0.8333, 0.1667, 0.3551], ["Ga", 0.0, 0.5, 0.3197], ["Ga", 0.1667, 0.8333, 0.3197], ["Ga", 0.0, 0.0, 0.3197], ["Ga", 0.1667, 0.3333, 0.3197], ["Ga", 0.3333, 0.6667, 0.3197], ["Ga", 0.3333, 0.1667, 0.3197], ["Ga", 0.5, 0.5, 0.3197], ["Ga", 0.6667, 0.8333, 0.3197], ["Ga", 0.5, 0.0, 0.3197], ["Ga", 0.6667, 0.3333, 0.3197], ["Ga", 0.8333, 0.6667, 0.3197], ["Ga", 0.8333, 0.1667, 0.3197], ["N", 0.1667, 0.6667, 0.3081], ["N", 0.3333, 1.0, 0.3081], ["N", 0.1667, 0.1667, 0.3081], ["N", 0.3333, 0.5, 0.3081], ["N", 0.5, 0.8333, 0.3081], ["N", 0.5, 0.3333, 0.3081], ["N", 0.6667, 0.6667, 0.3081], ["N", 0.8333, 1.0, 0.3081], ["N", 0.6667, 0.1667, 0.3081], ["N", 0.8333, 0.5, 0.3081], ["N", 0.0, 0.8333, 0.3081], ["N", 1.0, 0.3333, 0.3081], ["H", 0.3333, 1.0, 0.2896], ["H", 0.1667, 0.1667, 0.2896], ["H", 0.3333, 0.5, 0.2896], ["H", 0.5, 0.8333, 0.2896], ["H", 0.6667, 0.6667, 0.2896], ["H", 0.6667, 0.1667, 0.2896], ["H", 0.8333, 0.5, 0.2896], ["H", 0.0, 0.8333, 0.2896], ["H", 1.0, 0.3333, 0.2896], ["Ga", 0.9966, 0.5031, 0.996], ["Ga", 0.1707, 0.8518, 0.0019], ["Ga", 0.0001, 0.0005, 0.0093], ["Ga", 0.1718, 0.3361, 0.9979], ["Ga", 0.3288, 0.6752, 0.9966], ["Ga", 0.3188, 0.144, 0.0025], ["Ga", 0.5031, 0.4994, 0.9983], ["Ga", 0.6644, 0.8295, 0.9969], ["Ga", 0.5076, 0.9999, 0.0085], ["Ga", 0.6543, 0.321, 0.9978], ["Ga", 0.8389, 0.6742, 0.9977], ["Ga", 0.8416, 0.1703, 0.9982], ["N", 0.1616, 0.6738, 0.0096], ["N", 0.3424, 0.9979, 0.0155], ["N", 0.167, 0.1692, 0.013], ["N", 0.3358, 0.5077, 0.0094], ["N", 0.501, 0.8293, 0.0114], ["N", 0.488, 0.3225, 0.0105], ["N", 0.6694, 0.668, 0.0105], ["N", 0.8301, 0.9981, 0.0112], ["N", 0.6748, 0.1682, 0.0119], ["N", 0.8251, 0.4961, 0.0089], ["N", 0.9998, 0.8336, 0.0139], ["N", 0.005, 0.3395, 0.0101], ["Ga", 0.1658, 0.6662, 0.0458], ["Ga", 0.333, 0.9997, 0.0498], ["Ga", 0.1691, 0.1704, 0.0484], ["Ga", 0.3342, 0.5014, 0.0455], ["Ga", 0.4996, 0.8289, 0.0474], ["Ga", 0.4997, 0.3333, 0.0463], ["Ga", 0.6675, 0.6668, 0.0459], ["Ga", 0.8291, 0.9995, 0.0474], ["Ga", 0.6706, 0.1704, 0.0477], ["Ga", 0.8329, 0.4997, 0.0453], ["Ga", 0.999, 0.83, 0.0487], ["Ga", 0.0015, 0.3353, 0.0458], ["N", 0.0, 0.5, 0.0586], ["N", 0.1667, 0.8333, 0.0586], ["N", 0.0, 0.0, 0.0586], ["N", 0.1667, 0.3333, 0.0586], ["N", 0.3333, 0.6667, 0.0586], ["N", 0.3333, 0.1667, 0.0586], ["N", 0.5, 0.5, 0.0586], ["N", 0.6667, 0.8333, 0.0586], ["N", 0.5, 0.0, 0.0586], ["N", 0.6667, 0.3333, 0.0586], ["N", 0.8333, 0.6667, 0.0586], ["N", 0.8333, 0.1667, 0.0586], ["Ga", 0.0, 0.5, 0.094], ["Ga", 0.1667, 0.8333, 0.094], ["Ga", 0.0, 0.0, 0.094], ["Ga", 0.1667, 0.3333, 0.094], ["Ga", 0.3333, 0.6667, 0.094], ["Ga", 0.3333, 0.1667, 0.094], ["Ga", 0.5, 0.5, 0.094], ["Ga", 0.6667, 0.8333, 0.094], ["Ga", 0.5, 0.0, 0.094], ["Ga", 0.6667, 0.3333, 0.094], ["Ga", 0.8333, 0.6667, 0.094], ["Ga", 0.8333, 0.1667, 0.094], ["N", 0.1667, 0.6667, 0.1056], ["N", 0.3333, 1.0, 0.1056], ["N", 0.1667, 0.1667, 0.1056], ["N", 0.3333, 0.5, 0.1056], ["N", 0.5, 0.8333, 0.1056], ["N", 0.5, 0.3333, 0.1056], ["N", 0.6667, 0.6667, 0.1056], ["N", 0.8333, 1.0, 0.1056], ["N", 0.6667, 0.1667, 0.1056], ["N", 0.8333, 0.5, 0.1056], ["N", 0.0, 0.8333, 0.1056], ["N", 1.0, 0.3333, 0.1056], ["Ga", 0.1667, 0.6667, 0.141], ["Ga", 0.3333, 1.0, 0.141], ["Ga", 0.1667, 0.1667, 0.141], ["Ga", 0.3333, 0.5, 0.141], ["Ga", 0.5, 0.8333, 0.141], ["Ga", 0.5, 0.3333, 0.141], ["Ga", 0.6667, 0.6667, 0.141], ["Ga", 0.8333, 1.0, 0.141], ["Ga", 0.6667, 0.1667, 0.141], ["Ga", 0.8333, 0.5, 0.141], ["Ga", 0.0, 0.8333, 0.141], ["Ga", 1.0, 0.3333, 0.141], ["N", 0.0, 0.5, 0.1525], ["N", 0.1667, 0.8333, 0.1525], ["N", 0.0, 0.0, 0.1525], ["N", 0.1667, 0.3333, 0.1525], ["N", 0.3333, 0.6667, 0.1525], ["N", 0.3333, 0.1667, 0.1525], ["N", 0.5, 0.5, 0.1525], ["N", 0.6667, 0.8333, 0.1525], ["N", 0.5, 0.0, 0.1525], ["N", 0.6667, 0.3333, 0.1525], ["N", 0.8333, 0.6667, 0.1525], ["N", 0.8333, 0.1667, 0.1525], ["Ga", 0.0, 0.5, 0.1879], ["Ga", 0.1667, 0.8333, 0.1879], ["Ga", 0.0, 0.0, 0.1879], ["Ga", 0.1667, 0.3333, 0.1879], ["Ga", 0.3333, 0.6667, 0.1879], ["Ga", 0.3333, 0.1667, 0.1879], ["Ga", 0.5, 0.5, 0.1879], ["Ga", 0.6667, 0.8333, 0.1879], ["Ga", 0.5, 0.0, 0.1879], ["Ga", 0.6667, 0.3333, 0.1879], ["Ga", 0.8333, 0.6667, 0.1879], ["Ga", 0.8333, 0.1667, 0.1879], ["N", 0.1667, 0.6667, 0.1995], ["N", 0.3333, 1.0, 0.1995], ["N", 0.1667, 0.1667, 0.1995], ["N", 0.3333, 0.5, 0.1995], ["N", 0.5, 0.8333, 0.1995], ["N", 0.5, 0.3333, 0.1995], ["N", 0.6667, 0.6667, 0.1995], ["N", 0.8333, 1.0, 0.1995], ["N", 0.6667, 0.1667, 0.1995], ["N", 0.8333, 0.5, 0.1995], ["N", 0.0, 0.8333, 0.1995], ["N", 1.0, 0.3333, 0.1995], ["H", 0.3333, 1.0, 0.218], ["H", 0.1667, 0.1667, 0.218], ["H", 0.3333, 0.5, 0.218], ["H", 0.5, 0.8333, 0.218], ["H", 0.6667, 0.6667, 0.218], ["H", 0.6667, 0.1667, 0.218], ["H", 0.8333, 0.5, 0.218], ["H", 0.0, 0.8333, 0.218], ["H", 1.0, 0.3333, 0.218], ["O", 0.1826, 0.5647, 0.6384], ["O", 0.0135, 0.7919, 0.7744], ["Ba", 0.3606, 0.3398, 0.6913], ["Ba", 0.8972, 0.1211, 0.5619], ["O", 0.6195, 0.68, 0.731], ["Ba", 0.6008, 0.6984, 0.8276], ["O", 0.215, 0.9963, 0.9766], ["O", 0.0818, 0.0777, 0.7342], ["O", 0.7649, 0.4558, 0.8994], ["O", 0.9401, 0.3243, 0.7804], ["O", 0.9874, 0.724, 0.7018], ["Ba", 0.4986, 0.017, 0.6273], ["O", 0.7353, 0.0944, 0.9051], ["O", 0.0232, 0.0063, 0.5425], ["Ba", 0.964, 0.8079, 0.5704], ["O", 0.3319, 0.7198, 0.9643], ["O", 0.6729, 0.8888, 0.5434], ["O", 0.8003, 0.2825, 0.5332], ["O", 0.7821, 0.6111, 0.5428], ["O", 0.3547, 0.9835, 0.9156], ["Ba", 0.5454, 0.4438, 0.758], ["Ba", 0.8568, 0.9534, 0.8751], ["O", 0.4615, 0.4243, 0.8391], ["Ba", 0.9492, 0.2739, 0.6866], ["Ba", 0.9956, 0.9336, 0.8115], ["Ba", 0.1892, 0.7451, 0.609], ["O", 0.349, 0.8767, 0.7356], ["O", 0.808, 0.4913, 0.7453], ["Ba", 0.8155, 0.2987, 0.8771], ["O", 0.8455, 0.8953, 0.6623], ["Ba", 0.5091, 0.9411, 0.8803], ["O", 0.3488, 0.5044, 0.7755], ["Ba", 0.1227, 0.326, 0.7516], ["O", 0.6249, 0.1311, 0.8489], ["O", 0.1362, 0.3273, 0.5426], ["Ba", 0.1817, 0.6899, 0.6754], ["Ba", 0.645, 0.8314, 0.6909], ["Ba", 0.7624, 0.4925, 0.9437], ["O", 0.251, 0.148, 0.7998], ["Ba", 0.7253, 0.237, 0.7497], ["Ba", 0.2306, 0.3452, 0.8159], ["O", 0.3211, 0.019, 0.5974], ["Ba", 0.468, 0.6346, 0.94], ["Ba", 0.5615, 0.65, 0.5715], ["O", 0.994, 0.5058, 0.9627], ["O", 0.9617, 0.5399, 0.5911], ["Ba", 0.371, 0.249, 0.9483], ["Ba", 0.4802, 0.0513, 0.6998], ["Ba", 0.2637, 0.122, 0.8909], ["Ba", 0.4851, 0.2229, 0.8226], ["Ba", 0.5888, 0.5209, 0.8798], ["Ba", 0.17, 0.8007, 0.9433], ["Ba", 0.9432, 0.3692, 0.6242], ["Ba", 0.4288, 0.6247, 0.6355], ["Ba", 0.8577, 0.8568, 0.7509], ["O", 0.5853, 0.7648, 0.8736], ["Ba", 0.7501, 0.5176, 0.7004], ["O", 0.1845, 0.3073, 0.9657], ["Ba", 0.7929, 0.9643, 0.6205], ["O", 0.1735, 0.8063, 0.5436], ["Ba", 0.7882, 0.1236, 0.8113], ["O", 0.6591, 0.8405, 0.9639], ["O", 0.8198, 0.4262, 0.6579], ["O", 0.4084, 0.1736, 0.6633], ["O", 0.7241, 0.0949, 0.7092], ["O", 0.609, 0.2601, 0.9664], ["Ba", 0.2775, 0.1939, 0.5707], ["O", 0.5663, 0.5316, 0.6654], ["Ba", 0.5767, 0.3611, 0.6366], ["O", 0.6403, 0.3199, 0.7886], ["O", 0.7638, 0.7494, 0.6031], ["Ba", 0.4781, 0.7504, 0.7581], ["O", 0.4899, 0.3979, 0.5915], ["O", 0.722, 0.8876, 0.7886], ["O", 0.5297, 0.4959, 0.9657], ["O", 0.3537, 0.669, 0.5426], ["O", 0.8487, 0.1564, 0.9655], ["O", 0.7155, 0.1781, 0.6022], ["Ba", 0.0843, 0.6643, 0.7374], ["Ba", 0.0229, 0.3331, 0.939], ["Ba", 0.8842, 0.5229, 0.79], ["Ba", 0.4496, 0.9237, 0.5611], ["O", 0.4652, 0.8013, 0.6006], ["O", 0.1346, 0.2195, 0.6699], ["O", 0.1178, 0.8339, 0.6451], ["Ba", 0.6973, 0.3736, 0.5727], ["Ba", 0.6048, 0.0458, 0.945], ["Ba", 0.2632, 0.0454, 0.7571], ["O", 0.3919, 0.3667, 0.9097], ["O", 0.0238, 0.0945, 0.5985], ["O", 0.4881, 0.2031, 0.5341], ["O", 0.9733, 0.1345, 0.8378], ["Ba", 0.0944, 0.5337, 0.5537], ["O", 0.8295, 0.7691, 0.8419], ["Ba", 0.8551, 0.6891, 0.6428], ["O", 0.897, 0.7313, 0.9664], ["Ba", 0.9257, 0.9643, 0.9505], ["Ba", 0.0577, 0.9765, 0.6904], ["Ba", 0.1833, 0.0852, 0.6335], ["O", 0.0962, 0.4546, 0.7163], ["O", 0.0416, 0.0118, 0.9106], ["O", 0.4575, 0.83, 0.664], ["O", 0.4748, 0.2524, 0.7271]]}, "structure_after_r2scan": {"lattice_angstrom": [[9.567, 5.524, 0.0], [-9.567, 5.524, 0.0], [0.0, 0.0, 55.274]], "sites_fractional": [["Ga", 0.9782, 0.4781, 0.5046], ["Ga", 0.159, 0.8209, 0.5114], ["Ga", 0.0092, 0.0024, 0.5106], ["Ga", 0.1689, 0.3297, 0.5099], ["Ga", 0.3368, 0.6661, 0.5098], ["Ga", 0.3578, 0.1714, 0.508], ["Ga", 0.5045, 0.5071, 0.5014], ["Ga", 0.6715, 0.8524, 0.5115], ["Ga", 0.4966, 0.9998, 0.5016], ["Ga", 0.6622, 0.3191, 0.51], ["Ga", 0.8225, 0.6598, 0.5103], ["Ga", 0.8362, 0.1835, 0.5059], ["N", 0.1579, 0.6528, 0.498], ["N", 0.3247, 0.9909, 0.4961], ["N", 0.1813, 0.1681, 0.498], ["N", 0.3328, 0.4991, 0.4964], ["N", 0.4991, 0.8333, 0.4961], ["N", 0.5085, 0.3432, 0.4947], ["N", 0.6678, 0.6807, 0.4969], ["N", 0.8424, 0.0123, 0.4977], ["N", 0.6629, 0.1624, 0.4939], ["N", 0.8216, 0.4959, 0.4958], ["N", 0.9957, 0.8274, 0.4981], ["N", 0.0094, 0.332, 0.4938], ["Ga", 0.166, 0.6657, 0.4619], ["Ga", 0.3295, 0.9982, 0.4605], ["Ga", 0.1683, 0.1668, 0.4622], ["Ga", 0.3306, 0.4991, 0.4608], ["Ga", 0.5005, 0.8315, 0.4607], ["Ga", 0.5011, 0.3334, 0.4599], ["Ga", 0.6697, 0.6712, 0.461], ["Ga", 0.8353, 0.0016, 0.462], ["Ga", 0.6676, 0.1677, 0.4593], ["Ga", 0.831, 0.5002, 0.4608], ["Ga", 0.9994, 0.8325, 0.4624], ["Ga", 0.0019, 0.3332, 0.4595], ["N", 0.0, 0.5, 0.449], ["N", 0.1667, 0.8333, 0.449], ["N", 0.0, 0.0, 0.449], ["N", 0.1667, 0.3333, 0.449], ["N", 0.3333, 0.6667, 0.449], ["N", 0.3333, 0.1667, 0.449], ["N", 0.5, 0.5, 0.449], ["N", 0.6667, 0.8333, 0.449], ["N", 0.5, 0.0, 0.449], ["N", 0.6667, 0.3333, 0.449], ["N", 0.8333, 0.6667, 0.449], ["N", 0.8333, 0.1667, 0.449], ["Ga", 0.0, 0.5, 0.4136], ["Ga", 0.1667, 0.8333, 0.4136], ["Ga", 0.0, 0.0, 0.4136], ["Ga", 0.1667, 0.3333, 0.4136], ["Ga", 0.3333, 0.6667, 0.4136], ["Ga", 0.3333, 0.1667, 0.4136], ["Ga", 0.5, 0.5, 0.4136], ["Ga", 0.6667, 0.8333, 0.4136], ["Ga", 0.5, 0.0, 0.4136], ["Ga", 0.6667, 0.3333, 0.4136], ["Ga", 0.8333, 0.6667, 0.4136], ["Ga", 0.8333, 0.1667, 0.4136], ["N", 0.1667, 0.6667, 0.4021], ["N", 0.3333, 1.0, 0.4021], ["N", 0.1667, 0.1667, 0.4021], ["N", 0.3333, 0.5, 0.4021], ["N", 0.5, 0.8333, 0.4021], ["N", 0.5, 0.3333, 0.4021], ["N", 0.6667, 0.6667, 0.4021], ["N", 0.8333, 1.0, 0.4021], ["N", 0.6667, 0.1667, 0.4021], ["N", 0.8333, 0.5, 0.4021], ["N", 0.0, 0.8333, 0.4021], ["N", 1.0, 0.3333, 0.4021], ["Ga", 0.1667, 0.6667, 0.3666], ["Ga", 0.3333, 1.0, 0.3666], ["Ga", 0.1667, 0.1667, 0.3666], ["Ga", 0.3333, 0.5, 0.3666], ["Ga", 0.5, 0.8333, 0.3666], ["Ga", 0.5, 0.3333, 0.3666], ["Ga", 0.6667, 0.6667, 0.3666], ["Ga", 0.8333, 1.0, 0.3666], ["Ga", 0.6667, 0.1667, 0.3666], ["Ga", 0.8333, 0.5, 0.3666], ["Ga", 0.0, 0.8333, 0.3666], ["Ga", 1.0, 0.3333, 0.3666], ["N", 0.0, 0.5, 0.3551], ["N", 0.1667, 0.8333, 0.3551], ["N", 0.0, 0.0, 0.3551], ["N", 0.1667, 0.3333, 0.3551], ["N", 0.3333, 0.6667, 0.3551], ["N", 0.3333, 0.1667, 0.3551], ["N", 0.5, 0.5, 0.3551], ["N", 0.6667, 0.8333, 0.3551], ["N", 0.5, 0.0, 0.3551], ["N", 0.6667, 0.3333, 0.3551], ["N", 0.8333, 0.6667, 0.3551], ["N", 0.8333, 0.1667, 0.3551], ["Ga", 0.0, 0.5, 0.3197], ["Ga", 0.1667, 0.8333, 0.3197], ["Ga", 0.0, 0.0, 0.3197], ["Ga", 0.1667, 0.3333, 0.3197], ["Ga", 0.3333, 0.6667, 0.3197], ["Ga", 0.3333, 0.1667, 0.3197], ["Ga", 0.5, 0.5, 0.3197], ["Ga", 0.6667, 0.8333, 0.3197], ["Ga", 0.5, 0.0, 0.3197], ["Ga", 0.6667, 0.3333, 0.3197], ["Ga", 0.8333, 0.6667, 0.3197], ["Ga", 0.8333, 0.1667, 0.3197], ["N", 0.1667, 0.6667, 0.3081], ["N", 0.3333, 1.0, 0.3081], ["N", 0.1667, 0.1667, 0.3081], ["N", 0.3333, 0.5, 0.3081], ["N", 0.5, 0.8333, 0.3081], ["N", 0.5, 0.3333, 0.3081], ["N", 0.6667, 0.6667, 0.3081], ["N", 0.8333, 1.0, 0.3081], ["N", 0.6667, 0.1667, 0.3081], ["N", 0.8333, 0.5, 0.3081], ["N", 0.0, 0.8333, 0.3081], ["N", 1.0, 0.3333, 0.3081], ["H", 0.3333, 1.0, 0.2896], ["H", 0.1667, 0.1667, 0.2896], ["H", 0.3333, 0.5, 0.2896], ["H", 0.5, 0.8333, 0.2896], ["H", 0.6667, 0.6667, 0.2896], ["H", 0.6667, 0.1667, 0.2896], ["H", 0.8333, 0.5, 0.2896], ["H", 0.0, 0.8333, 0.2896], ["H", 1.0, 0.3333, 0.2896], ["Ga", 0.9963, 0.5061, 0.9967], ["Ga", 0.172, 0.8514, 0.001], ["Ga", 0.0014, 0.9997, 0.0075], ["Ga", 0.1702, 0.3365, 0.9974], ["Ga", 0.3286, 0.6739, 0.9961], ["Ga", 0.32, 0.1452, 0.002], ["Ga", 0.5018, 0.5007, 0.9977], ["Ga", 0.6643, 0.831, 0.9971], ["Ga", 0.5065, 0.0, 0.0079], ["Ga", 0.6546, 0.3226, 0.9978], ["Ga", 0.8374, 0.6759, 0.9974], ["Ga", 0.8412, 0.1717, 0.9982], ["N", 0.1632, 0.6748, 0.0099], ["N", 0.342, 0.9987, 0.0153], ["N", 0.167, 0.1694, 0.0125], ["N", 0.3346, 0.5069, 0.0094], ["N", 0.5004, 0.8299, 0.0115], ["N", 0.4883, 0.3243, 0.0105], ["N", 0.6679, 0.6685, 0.0105], ["N", 0.8322, 0.9995, 0.011], ["N", 0.6739, 0.1685, 0.0119], ["N", 0.8242, 0.498, 0.0093], ["N", 0.001, 0.8336, 0.0136], ["N", 0.0046, 0.341, 0.0102], ["Ga", 0.1661, 0.6668, 0.0456], ["Ga", 0.333, 0.9997, 0.0495], ["Ga", 0.1685, 0.1701, 0.0479], ["Ga", 0.3339, 0.5013, 0.0452], ["Ga", 0.4994, 0.8291, 0.0471], ["Ga", 0.4993, 0.3334, 0.046], ["Ga", 0.6671, 0.6667, 0.0457], ["Ga", 0.8303, 0.9997, 0.047], ["Ga", 0.6704, 0.1702, 0.0474], ["Ga", 0.8323, 0.5002, 0.0452], ["Ga", 0.9992, 0.8304, 0.0482], ["Ga", 0.0016, 0.3356, 0.0456], ["N", 0.0, 0.5, 0.0586], ["N", 0.1667, 0.8333, 0.0586], ["N", 0.0, 0.0, 0.0586], ["N", 0.1667, 0.3333, 0.0586], ["N", 0.3333, 0.6667, 0.0586], ["N", 0.3333, 0.1667, 0.0586], ["N", 0.5, 0.5, 0.0586], ["N", 0.6667, 0.8333, 0.0586], ["N", 0.5, 0.0, 0.0586], ["N", 0.6667, 0.3333, 0.0586], ["N", 0.8333, 0.6667, 0.0586], ["N", 0.8333, 0.1667, 0.0586], ["Ga", 0.0, 0.5, 0.094], ["Ga", 0.1667, 0.8333, 0.094], ["Ga", 0.0, 0.0, 0.094], ["Ga", 0.1667, 0.3333, 0.094], ["Ga", 0.3333, 0.6667, 0.094], ["Ga", 0.3333, 0.1667, 0.094], ["Ga", 0.5, 0.5, 0.094], ["Ga", 0.6667, 0.8333, 0.094], ["Ga", 0.5, 0.0, 0.094], ["Ga", 0.6667, 0.3333, 0.094], ["Ga", 0.8333, 0.6667, 0.094], ["Ga", 0.8333, 0.1667, 0.094], ["N", 0.1667, 0.6667, 0.1056], ["N", 0.3333, 1.0, 0.1056], ["N", 0.1667, 0.1667, 0.1056], ["N", 0.3333, 0.5, 0.1056], ["N", 0.5, 0.8333, 0.1056], ["N", 0.5, 0.3333, 0.1056], ["N", 0.6667, 0.6667, 0.1056], ["N", 0.8333, 1.0, 0.1056], ["N", 0.6667, 0.1667, 0.1056], ["N", 0.8333, 0.5, 0.1056], ["N", 0.0, 0.8333, 0.1056], ["N", 1.0, 0.3333, 0.1056], ["Ga", 0.1667, 0.6667, 0.141], ["Ga", 0.3333, 1.0, 0.141], ["Ga", 0.1667, 0.1667, 0.141], ["Ga", 0.3333, 0.5, 0.141], ["Ga", 0.5, 0.8333, 0.141], ["Ga", 0.5, 0.3333, 0.141], ["Ga", 0.6667, 0.6667, 0.141], ["Ga", 0.8333, 1.0, 0.141], ["Ga", 0.6667, 0.1667, 0.141], ["Ga", 0.8333, 0.5, 0.141], ["Ga", 0.0, 0.8333, 0.141], ["Ga", 1.0, 0.3333, 0.141], ["N", 0.0, 0.5, 0.1525], ["N", 0.1667, 0.8333, 0.1525], ["N", 0.0, 0.0, 0.1525], ["N", 0.1667, 0.3333, 0.1525], ["N", 0.3333, 0.6667, 0.1525], ["N", 0.3333, 0.1667, 0.1525], ["N", 0.5, 0.5, 0.1525], ["N", 0.6667, 0.8333, 0.1525], ["N", 0.5, 0.0, 0.1525], ["N", 0.6667, 0.3333, 0.1525], ["N", 0.8333, 0.6667, 0.1525], ["N", 0.8333, 0.1667, 0.1525], ["Ga", 0.0, 0.5, 0.1879], ["Ga", 0.1667, 0.8333, 0.1879], ["Ga", 0.0, 0.0, 0.1879], ["Ga", 0.1667, 0.3333, 0.1879], ["Ga", 0.3333, 0.6667, 0.1879], ["Ga", 0.3333, 0.1667, 0.1879], ["Ga", 0.5, 0.5, 0.1879], ["Ga", 0.6667, 0.8333, 0.1879], ["Ga", 0.5, 0.0, 0.1879], ["Ga", 0.6667, 0.3333, 0.1879], ["Ga", 0.8333, 0.6667, 0.1879], ["Ga", 0.8333, 0.1667, 0.1879], ["N", 0.1667, 0.6667, 0.1995], ["N", 0.3333, 1.0, 0.1995], ["N", 0.1667, 0.1667, 0.1995], ["N", 0.3333, 0.5, 0.1995], ["N", 0.5, 0.8333, 0.1995], ["N", 0.5, 0.3333, 0.1995], ["N", 0.6667, 0.6667, 0.1995], ["N", 0.8333, 1.0, 0.1995], ["N", 0.6667, 0.1667, 0.1995], ["N", 0.8333, 0.5, 0.1995], ["N", 0.0, 0.8333, 0.1995], ["N", 1.0, 0.3333, 0.1995], ["H", 0.3333, 1.0, 0.218], ["H", 0.1667, 0.1667, 0.218], ["H", 0.3333, 0.5, 0.218], ["H", 0.5, 0.8333, 0.218], ["H", 0.6667, 0.6667, 0.218], ["H", 0.6667, 0.1667, 0.218], ["H", 0.8333, 0.5, 0.218], ["H", 0.0, 0.8333, 0.218], ["H", 1.0, 0.3333, 0.218], ["O", 0.1723, 0.5675, 0.638], ["O", 0.0385, 0.767, 0.7798], ["Ba", 0.3831, 0.3504, 0.6913], ["Ba", 0.902, 0.1305, 0.5623], ["O", 0.6043, 0.655, 0.7304], ["Ba", 0.5977, 0.667, 0.8276], ["O", 0.2154, 0.996, 0.9762], ["O", 0.0641, 0.0349, 0.7426], ["O", 0.7952, 0.4238, 0.902], ["O", 0.9352, 0.2946, 0.7825], ["O", 0.9789, 0.7242, 0.7048], ["Ba", 0.4852, 0.0295, 0.6288], ["O", 0.7592, 0.0677, 0.9069], ["O", 0.0226, 0.0082, 0.5431], ["Ba", 0.9575, 0.7972, 0.5697], ["O", 0.3301, 0.7146, 0.9641], ["O", 0.6749, 0.9053, 0.5427], ["O", 0.8421, 0.3246, 0.5299], ["O", 0.7698, 0.613, 0.5417], ["O", 0.3747, 0.9579, 0.9139], ["Ba", 0.5372, 0.4134, 0.7593], ["Ba", 0.865, 0.9163, 0.8779], ["O", 0.4697, 0.4038, 0.8392], ["Ba", 0.9335, 0.2648, 0.6847], ["Ba", 0.9942, 0.9006, 0.8148], ["Ba", 0.1771, 0.7573, 0.6104], ["O", 0.3466, 0.8524, 0.7374], ["O", 0.8063, 0.5113, 0.7506], ["Ba", 0.8308, 0.2619, 0.8768], ["O", 0.8392, 0.9192, 0.6627], ["Ba", 0.5241, 0.9088, 0.8824], ["O", 0.336, 0.4661, 0.7767], ["Ba", 0.1081, 0.2924, 0.7524], ["O", 0.6326, 0.0969, 0.8502], ["O", 0.1415, 0.3303, 0.5421], ["Ba", 0.1592, 0.6915, 0.6748], ["Ba", 0.6304, 0.8252, 0.6914], ["Ba", 0.758, 0.494, 0.9432], ["O", 0.2505, 0.1078, 0.806], ["Ba", 0.7477, 0.2467, 0.7457], ["Ba", 0.228, 0.3109, 0.8173], ["O", 0.3075, 0.0233, 0.5982], ["Ba", 0.4816, 0.653, 0.9383], ["Ba", 0.5656, 0.659, 0.5718], ["O", 0.9873, 0.5149, 0.9638], ["O", 0.955, 0.5491, 0.5898], ["Ba", 0.3633, 0.2506, 0.9484], ["Ba", 0.4649, 0.0383, 0.7006], ["Ba", 0.2833, 0.0918, 0.8893], ["Ba", 0.4932, 0.197, 0.824], ["Ba", 0.6115, 0.497, 0.8797], ["Ba", 0.1597, 0.8061, 0.9406], ["Ba", 0.9358, 0.3792, 0.623], ["Ba", 0.4218, 0.6399, 0.6361], ["Ba", 0.8483, 0.789, 0.7536], ["O", 0.5974, 0.7284, 0.8857], ["Ba", 0.7447, 0.5105, 0.7009], ["O", 0.1743, 0.3067, 0.9651], ["Ba", 0.7902, 0.9856, 0.6204], ["O", 0.171, 0.8012, 0.5438], ["Ba", 0.7837, 0.0878, 0.8108], ["O", 0.658, 0.8484, 0.9645], ["O", 0.8267, 0.4474, 0.6574], ["O", 0.417, 0.1883, 0.6601], ["O", 0.7114, 0.0886, 0.7069], ["O", 0.6073, 0.2639, 0.9665], ["Ba", 0.2676, 0.2001, 0.5738], ["O", 0.5769, 0.5522, 0.6646], ["Ba", 0.5855, 0.3817, 0.6349], ["O", 0.632, 0.2813, 0.788], ["O", 0.7708, 0.7742, 0.6025], ["Ba", 0.4708, 0.7202, 0.7592], ["O", 0.4986, 0.4103, 0.5895], ["O", 0.7124, 0.8338, 0.7914], ["O", 0.5232, 0.4992, 0.965], ["O", 0.3669, 0.6742, 0.542], ["O", 0.8466, 0.1621, 0.9656], ["O", 0.7049, 0.1792, 0.601], ["Ba", 0.0802, 0.6462, 0.7385], ["Ba", 0.0134, 0.3479, 0.9396], ["Ba", 0.8797, 0.4923, 0.7927], ["Ba", 0.4468, 0.9295, 0.5629], ["O", 0.4417, 0.8002, 0.6004], ["O", 0.1397, 0.2174, 0.6778], ["O", 0.1122, 0.8457, 0.6476], ["Ba", 0.6953, 0.3748, 0.5713], ["Ba", 0.6039, 0.0495, 0.9443], ["Ba", 0.2529, 0.0014, 0.7629], ["O", 0.4115, 0.3258, 0.9075], ["O", 0.031, 0.141, 0.6009], ["O", 0.4987, 0.1964, 0.5325], ["O", 0.9656, 0.0989, 0.8398], ["Ba", 0.123, 0.541, 0.558], ["O", 0.8178, 0.728, 0.8454], ["Ba", 0.845, 0.7095, 0.6442], ["O", 0.8857, 0.737, 0.9663], ["Ba", 0.9152, 0.9687, 0.9477], ["Ba", 0.0321, 0.9745, 0.6965], ["Ba", 0.1726, 0.0962, 0.638], ["O", 0.0218, 0.4065, 0.7212], ["O", 0.0652, 0.9632, 0.9128], ["O", 0.4431, 0.8353, 0.6644], ["O", 0.5031, 0.2609, 0.7238]]}, "definitions": "The barrier for holes is the channel's valence edge less the insulator's, and that for electrons is the insulator's conduction edge less the channel's. By our own rule, the glass's valence edge passes over one filled level for every 20 anions, which in oxides usually puts it 0.2 to 0.7 eV under the highest, and with nitrogen can put it further. Its conduction edge passes over up to as many empty levels that are spread over fewer than ten atoms.", "run_times": ["r²SCAN and HSE06 on the channel's crystal (4 atoms): 11 s on 16 vCPUs (Intel Xeon).", "melt, quench and vibrations of the glass with PET-MAD, 6 runs (88 atoms): 935 to 1,506 s each on 4 vCPUs (AMD EPYC).", "r²SCAN relaxation of the glass in the DFT code, 6 runs (88 atoms): 201 to 2,735 s each on 16 vCPUs (AMD EPYC, Intel Xeon).", "levels of the glass in the DFT code, once with HSE06 and twice with dielectric-dependent PBE0, 6 runs (88 atoms): 299 to 526 s each on 16 vCPUs (AMD EPYC, Intel Xeon).", "melt and quench of the insulator on the channel with PET-MAD, 10 runs (271 atoms): 579 to 2,046 s each on 16 vCPUs (AMD EPYC, Intel Xeon).", "r²SCAN relaxation of the stack in the DFT code, 10 runs (361 atoms): 545 to 1,443 s each on 16 vCPUs (AMD EPYC, Intel Xeon)."]}